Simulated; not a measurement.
{"formula": "Cu2GeTe3", "space_group": "Imm2", "property": "orbital make-up of the electronic states", "method": {"name": "r²SCAN+rVV10, with Löwdin's projections of the states", "program": "our DFT code", "known_error": "In our tests on 61 crystals, our DFT code and VASP agreed within 0.05 eV on a centre and 1 point on a share nine times in ten, but another choice of orbitals often changes a share by 10 to 60% of itself, and typically moves a centre by 0.1 eV, or by 0.3 for an early metal's d and 0.7 for a metal's p."}, "notes": ["Our DFT code projects the states on free atoms' orbitals, made orthogonal by Löwdin's method, and our own script averages over energy, so counts and shares are approximate.", "A shell's centre is the mean energy of the middle 80% of its filled states, over all its element's atoms, and its marks are the means around their 10% and 90% points. Its count includes its share of the bonds, so a formally empty shell has one too.", "Energies are from the Fermi level, and states are counted down to −12 eV, or −17 for Ge 4s, Ge 4p, Te 5s and Te 5p. A shell may have gaps between its marks, so its centre is a mean and needn't be a level. Weight in a distant band can pull a mark far out, and the centre too.", "Densities of states are of both spins, and are converged to about 5%, except beside narrow peaks and in dips. Those at the Fermi level are averaged over about 0.1 eV, so beside a steep edge they take in its tail.", "The rest of the states lies in shells that aren't named, such as most elements' outer s, or in no orbital, as between the atoms. Most metals' empty p shells aren't projected on, so their neighbours' counts and shares take in part of that weight.", "These states are calculated without spin–orbit coupling, which would split Te 5p.", "The remaining notes are on the crystal's structure and ground state.", "r²SCAN+rVV10 puts Cu's and Ag's filled d levels too high, so such a compound's gap is typically 0.6 to 1.1 eV too narrow, and can close."], "structure": {"cell": {"a": 4.27, "b": 12.586, "c": 5.89}, "sites": [["Cu", "4d", 0, 0.3325, 0], ["Ge", "2a", 0, 0, 0.0246], ["Te", "2b", 0, 0.5, 0.2435], ["Te", "4d", 0, 0.173, 0.2672]], "relaxed_in": "r²SCAN+rVV10", "starting_structure": "a calculated one from the Materials Project"}, "values": {"filled_shells": {"Cu 3d": {"electrons_per_atom": 9.8, "centre_eV": -2.72, "lower_mark_eV": -3.9, "upper_mark_eV": -1.5}, "Ge 4s": {"electrons_per_atom": 1.5, "centre_eV": -9.58, "lower_mark_eV": -13.3, "upper_mark_eV": -4.8}, "Ge 4p": {"electrons_per_atom": 2.4, "centre_eV": null, "lower_mark_eV": null, "upper_mark_eV": -1.8}, "Te 5s": {"electrons_per_atom": 1.8, "centre_eV": -11.95, "lower_mark_eV": -13.2, "upper_mark_eV": -7.0}, "Te 5p": {"electrons_per_atom": 4.4, "centre_eV": -3.56, "lower_mark_eV": -6.0, "upper_mark_eV": -1.0}}, "states_at_the_fermi_level_per_eV_per_atom": 0.15, "mean_states_per_eV_per_atom_in_ranges_from_the_fermi_level": {"−1.5 to 0 eV": 0.52, "−0.3 to 0 eV": 0.18, "0 to 0.3 eV": 0.12, "0 to 1.5 eV": 0.22}, "shares_at_the_fermi_level_percent": {"Te 5p": 58, "Cu 3d": 21, "Ge 4p": 8, "Ge 4s": 6, "Te 5s": 2, "the rest": 4}, "states_at_the_fermi_level_per_eV_per_atom_of_its_element": {"Cu 3d": 0.099, "Ge 4s": 0.054, "Ge 4p": 0.076, "Te 5s": 0.007, "Te 5p": 0.18}}, "ground_state": {"method": "r²SCAN+rVV10", "program": "our DFT code", "energy_above_hull_meV_per_atom": 15, "magnetic_order": "none"}, "notes_on_the_results": {"notes": ["Part of Ge 4p lies far down, among the s bands, which pull its lower mark down to −12.0 eV, and can pull its centre too, which comes out at −4.97 eV, so neither is given as a value.", "Within 1.5 eV of the Fermi level the density of states, per eV and atom and averaged over about 0.1 eV, is highest (0.83) at −1.20 eV. It stays above half of that from −2.93 to −0.53 eV. Unaveraged, it is under 0.002, as in a gap or a very light band, from about +1.13 to +1.38 eV."]}, "run_times": {"this_property": ["Our DFT code, r²SCAN+rVV10 single point with density of states (6 atoms, 9×9×9 k-mesh, 16×16×16 k-mesh for the density of states): 64 s on 16 vCPUs (AMD EPYC)."]}}